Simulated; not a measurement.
{"step": "Rh(cod)* → Rh* + cod*", "abbreviations": {"cod": "1,5-cyclooctadiene, C8H12"}, "face": "Rh(211)", "about": "Part of a network of reactions for the thermal atomic layer deposition of Rh on itself. The slab was cut from the crystal at rev-vdW-DF2's lattice (a = 3.811 Å), and is 8.4 Å thick, with its lowest 50% of atoms held. It has (111) terraces three atoms wide, between (100) steps. In rev-vdW-DF2's tests of this slab with Cl, CO and an adatom, a finer k-mesh than the energies' moved an energy of adsorption by up to 0.02 eV (1.3%), a wider cell (where the site was the same) by 0.006 eV (0.4%), and more held layers by 0.03 eV (1.7%), where the percentages are of those energies' mean size. The clean slab has no moment in rev-vdW-DF2, but r²SCAN+rVV10 has a magnetic state that is 2 meV an atom lower, which isn't used.", "method": "Plane-wave PAW DFT in our DFT code. rev-vdW-DF2 made the structures and vibrations, from starts that learned potentials proposed, and r²SCAN+rVV10, optB88-vdW and RPBE are single points on those structures. optB88-vdW is close kin to rev-vdW-DF2, so their agreement shows little, and RPBE has no dispersion, so it binds large fragments too weakly. A star marks what is adsorbed. Each fragment is alone in its cell on a clean face, where a film that grows is crowded and rough. Energies are electronic, with no zero-point energy unless they say so. The slab is Rh72, with its lowest 36 atoms held, in a cell of 1.07 nm² by 27.5 Å, with a dipole correction. Its k-mesh is 2×2 shifted for structures and 3×3 for energies, which are extrapolated from a Gaussian smearing of 0.2 eV. Each energy had a search for lower electronic states. rev-vdW-DF2's also tested for a magnet, and the other methods have spin only where it found one. Wavenumbers are with the slab held still, so by the reduced mass the stretch of a bond to one of its atoms is too low, by up to about half where that atom is much the lighter. Reactants and products are each at their lowest found, and apart, from runs that aren't among those timed here. Atoms count as bonded within 1.22 times the sum of their covalent radii plus 0.1 Å, and hollows of different stacking aren't told apart.", "search": "The learned potential PET-MAD began 64 scans, and refined the lowest. Another learned potential climbed from 32 copies of the lowest tops. DFT tried 3 of the lowest paths, and a lower one may exist. Moves between sites and conformers are taken to be faster than the step. One calculator jumped between all these structures, which is the likely cause of any warning on its trajectory's energy.", "known_errors": ["Against 15 barriers of small molecules on Ru, Rh, Ir and NiAl, derived from measurements (three are those of functionals that match molecular beams, one of them RPBE), the mean absolute error was 0.41 eV (46% of the mean size) in rev-vdW-DF2, 0.50 (55%) in r²SCAN+rVV10, 0.35 (39%) in optB88-vdW and 0.16 (18%) in RPBE. On average rev-vdW-DF2 put the 7 from the gas 0.56 eV (77%) too low, the 5 splittings on the surface 0.29 eV (31%) too low and the 3 recombinations 0.28 eV (22%) too high. In rev-vdW-DF2, 29 differences between them of over 0.2 eV (0.87 on average) were 58% off, and 86% had the right sign. So rev-vdW-DF2 missed our pass mark (0.2 eV and 25%, with differences under 50% off and 85% right in sign). RPBE met it. Trends between faces are barely tested. No measured case had a halogen, a precursor or a large ligand, or was on Mo or a silicide.", "In all 26 whole reactions that were checked against tabulated enthalpies (of metal halides, carbonyls and RuO₄), all four methods put the way from the gaseous precursor to the film too far uphill, by a mean 1.6 to 1.9 eV a molecule (47% to 57% of the mean size). Their spread doesn't show this error, and how it's shared among the steps is unknown.", "A random 162 steps were searched again on PET-MAD alone, about three times as hard and from another seed. In rev-vdW-DF2 its top was over 0.1 eV lower (about 14% of a typical barrier) in 24, and that much higher in 11. Only 10 of the lower ones were converged saddles that lead to the products, and those were at most 0.5 eV lower.", "As a test of the program alone, VASP made r²SCAN+rVV10 single points on the same structures for 1099 steps of smaller fragments without spin. Its barriers differed from our DFT code's by a mean 0.004 eV (0.6% of their mean size), and by at most 0.03."], "outcome": "The top is a saddle that was converged on DFT's forces, with a negative curvature along its mode. DFT relaxations from its two sides gave the structures before and after it. Those could stop at 0.05 eV/Å, so either may be a shelf and no true minimum. It's the highest point of a path of several stages, not all of which DFT followed.", "top_above_the_reactants_eV": {"rev-vdW-DF2": 1.4, "r²SCAN+rVV10": 1.39, "optB88-vdW": 1.47, "RPBE": 1.62, "range": "0.23 eV, 16% of their mean size (0.08 eV without RPBE)"}, "reaction_energy_eV": {"rev-vdW-DF2": 0.19, "r²SCAN+rVV10": 0.16, "optB88-vdW": 0.18, "RPBE": 0.27, "range": "0.11 eV, 55% of their mean size (0.03 eV without RPBE)", "signs": "agree"}, "rates": {"about": "By transition-state theory, at kT/h over the highest in free energy of the top and the two sides, with no tunnelling, diffusion or count of equivalent paths. Where two fragments meet, a constant is per site, and is to be multiplied by both coverages. The adsorbate's atoms vibrate harmonically on a rigid slab, with imaginary modes and those under 50 cm⁻¹ raised to that, which understates the entropy of what is loosely bound.", "°C": [200, 300, 400], "forward": {"rev-vdW-DF2_zero_point_change_to_the_top_eV": -0.1, "rev-vdW-DF2_prefactor_over_the_top_at_300_°C_per_s": "9.0e+11", "log10_rate_constant_per_s": {"rev-vdW-DF2": [-1.9, 0.5, 2.3], "r²SCAN+rVV10": [-1.8, 0.6, 2.3], "optB88-vdW": [-2.6, 0.0, 1.8], "RPBE": [-4.3, -1.4, 0.6], "range": [2.5, 2.0, 1.7], "range_without_RPBE": [0.8, 0.6, 0.5]}}, "backward": {"rev-vdW-DF2_zero_point_change_to_the_top_eV": -0.1, "rev-vdW-DF2_prefactor_over_the_top_at_300_°C_per_s": "1.8e+12", "log10_rate_constant_per_s": {"rev-vdW-DF2": [0.4, 2.5, 3.9], "r²SCAN+rVV10": [0.2, 2.3, 3.8], "optB88-vdW": [-0.5, 1.8, 3.3], "RPBE": [-1.1, 1.2, 2.9], "range": [1.5, 1.3, 1.0], "range_without_RPBE": [0.9, 0.7, 0.6]}}}, "in_rev-vdW-DF2": {"apart": {"Rh(cod)*": "Rh to 5 Rh", "Rh*": "Rh to 5 Rh", "cod*": "C to 1 Rh (×4)"}, "along_the_path": {"before": {"eV_against_the_top_on_the_structures_mesh": -0.57, "parting_Rh1–C14_Å": 2.1, "bonded": "Rh to 5 Rh; C to 1 Rh (×3)"}, "top": {"eV_against_the_top_on_the_structures_mesh": 0.0, "parting_Rh1–C14_Å": 3.45, "bonded": "Rh to 4 Rh; C to 2 Rh (×2); H to 1 Rh (×2); C to 1 Rh (×2)"}, "after": {"eV_against_the_top_on_the_structures_mesh": -0.81, "parting_Rh1–C14_Å": 4.77, "bonded": "Rh to 5 Rh; C to 2 Rh (×2); H to 1 Rh (×2); C to 1 Rh (×2)"}}, "at_the_top": {"bonds_to_the_slab_Å": {"Rh1–Rh(s)": [2.43, 2.53, 2.67, 2.8], "C2–Rh(s)": [2.21, 2.29], "H3–Rh(s)": [1.9], "C4–Rh(s)": [2.17], "C12–Rh(s)": [2.21, 2.23], "H13–Rh(s)": [1.83], "C14–Rh(s)": [2.19]}, "own_bonds_Å": {"C2–H3": 1.16, "C2–C4": 1.44, "C4–C6": 1.52, "C6–C9": 1.54, "C9–C12": 1.52, "C12–H13": 1.18, "C12–C14": 1.43, "C14–C16": 1.52, "C2–C19": 1.51, "C16–C19": 1.54}, "bader_charge_e": -0.19, "bader_charges_e": {"Rh1": -0.0, "C2": -0.16, "C4": -0.08, "C6": 0.05, "C9": 0.05, "C12": -0.17, "C14": -0.09, "C16": 0.05, "C19": 0.04}, "work_function_eV": {"clean": 5.15, "with_it": 3.91}, "d_band_centre_of_the_bonded_atoms_when_clean_eV": -1.73, "largest_move_of_a_slab_atom_Å": 0.39, "wavenumbers_cm-1": "52i 52 91 105 107 158 178 183 203 230 278 281 307 384 427 476 519 650 663 761 782 816 828 831 857 865 912 958 983 1017 1020 1076 1086 1124 1145 1164 1198 1209 1250 1255 1260 1266 1292 1305 1318 1367 1399 1411 1424 1430 1449 2180 2317 2652 2861 2881 2892 2928 2933 2961 2971 2985 3003", "structure_Å": "Rh1 0.00 0.00 0.80; C2 -1.33 -2.70 1.95; H3 -2.43 -2.35 1.78; C4 -1.24 -4.14 1.97; H5 -2.12 -4.65 1.56; C6 -0.56 -4.90 3.11; H7 -1.12 -5.84 3.26; H8 -0.68 -4.32 4.04; C9 0.92 -5.23 2.87; H10 1.00 -6.26 2.47; H11 1.48 -5.23 3.82; C12 1.60 -4.30 1.88; H13 2.71 -4.63 1.68; C14 1.50 -2.88 1.95; H15 2.31 -2.32 1.46; C16 0.87 -2.18 3.15; H17 1.44 -1.26 3.35; H18 1.00 -2.82 4.03; C19 -0.62 -1.83 2.97; H20 -0.73 -0.76 2.66; H21 -1.15 -1.87 3.94; Rh(s) -0.58 -0.11 -1.56; Rh(s) -0.22 2.39 -0.66; Rh(s) 1.92 0.74 -0.68; Rh(s) -1.93 -1.70 0.07; Rh(s) 0.12 -3.54 0.39; Rh(s) 2.28 -5.30 0.03"}}, "run_times": ["a search for a fragment's poses with the learned potential PET-MAD (93 atoms): 1,453 s on 16 vCPUs (Intel Xeon).", "a search for a step's saddles with the learned potential PET-MAD (93 atoms): 3,865 s on 16 vCPUs (Intel Xeon).", "rev-vdW-DF2 search for a saddle and its ends in our DFT code, with the learned potential PET-MAD choosing the steps (93 atoms): 2,721 s on 16 vCPUs (Intel Xeon).", "rev-vdW-DF2 relaxation of a slab in our DFT code (72 atoms): 34 s on 16 vCPUs (AMD EPYC).", "rev-vdW-DF2 single point on a slab in our DFT code, with a search for lower electronic states, 3 runs (72 to 93 atoms): 21 to 413 s each on 16 vCPUs (AMD EPYC).", "r²SCAN+rVV10 single point on a slab in our DFT code, with a search for lower electronic states, 2 runs (72 to 93 atoms): 139 to 181 s each on 16 vCPUs (AMD EPYC).", "optB88-vdW single point on a slab in our DFT code, with a search for lower electronic states, 2 runs (72 to 93 atoms): 38 to 87 s each on 16 vCPUs (AMD EPYC, Intel Xeon).", "RPBE single point on a slab in our DFT code, with a search for lower electronic states, 2 runs (72 to 93 atoms): 29 to 93 s each on 16 vCPUs (AMD EPYC, Intel Xeon).", "searches for saddles and their ends with a learned potential, and not DFT (93 atoms): 22 s on one shared H100.", "rev-vdW-DF2 force constants of an adsorbate by finite differences in our DFT code, 4 runs (93 atoms): 545 to 1,100 s each on 16 vCPUs (AMD EPYC, Intel Xeon)."]}